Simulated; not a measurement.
{"formula": "Na4Sc3NpS8", "space_group": "R-3m", "property": "altermagnetism and spin splitting", "method": {"name": "r²SCAN", "program": "dft", "known_error": "Its classing of a given order agreed with a second analysis for all 137 antiferromagnets in our tests, so it is as sure as the calculated order and structure."}, "notes": ["These values belong to the calculated collinear order, which may well not be the real one, and another order would have others.", "The values leave out spin–orbit coupling.", "The remaining notes are on the crystal's structure and ground state.", "A partly filled 5f shell has several states in r²SCAN, and a calculation can end in one that is up to 0.1 eV per atom above the lowest, with another gap and another ranking of the magnetic orders.", "The moments on neptunium are the spins alone, without the orbital moment, which opposes the spin and is usually as large or larger. The real moments on neptunium, and their order, may be quite different, or they may vanish.", "r²SCAN puts the filled 5f levels of neptunium too high and the empty ones too low, so the real gap may be much wider than r²SCAN's.", "With spin–orbit coupling a gap in r²SCAN is usually too narrow, so it needn't be nearer the real one than the gap without.", "r²SCAN can choose the wrong magnetic order, or give one to a crystal that really has none."], "caution": "The crystal's structure or ground state is in some doubt; see the notes after the results.", "structure": {"cell": {"a": 7.701, "c": 19.728}, "sites": [["Na", "3a", 0, 0, 0], ["Na", "9e", 0.5, 0, 0], ["Sc", "9d", 0.5, 0, 0.5], ["Np", "3b", 0, 0, 0.5], ["S", "6c", 0, 0, 0.2387], ["S", "18h", 0.1585, 0.8415, 0.0927]], "relaxed_in": "r²SCAN", "starting_structure": "a calculated one from the Alexandria database"}, "values": {"is_altermagnet": false, "largest_spin_moment_within_a_sphere_μB": 3.51}, "ground_state": {"method": "r²SCAN", "program": "dft", "energy_above_hull_meV_per_atom": 20, "magnetic_order": "antiferromagnetic", "kind_of_order_is_decided_in_this_method": false}, "notes_on_the_results": {"notes": ["In the calculated order, spins are parallel out to 7.70 Å, and opposed in all of the Np–Np pairs at 7.94 Å and in all at 11.06 Å. The real crystal's pattern can be another.", "It isn't an altermagnet, since a translation takes one spin's atoms to the other's, which makes the two spins' bands the same at every k-point. None of the orders that were searched is one.", "The remaining notes are on the crystal's structure and ground state.", "The magnetic order is undecided, since the states that were compared may fill their orbitals differently."]}}